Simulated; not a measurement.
{"series": "Y on In in InAs", "what_changes": "the dopant's concentration, and with it the shape of its ordered array", "about": "These values are gathered from the members' own records, and the series may have further members that aren't given here. A pair of members is compared in the methods that have both. The methods disagree on it if two put it in opposite orders, each by more than any stated margin, and it's otherwise too close to tell if one is within that margin. Signs are counted likewise. A percentage is null where the mean size is within the margin. Agreement between methods doesn't show that they're right.", "quantities": [{"quantity": "free electrons for each dopant, with holes negative", "methods_and_checks": ["Plane-wave PAW calculations in VASP 6.6.1 (our patched build) of ordered supercells with the undoped lattice, on r²SCAN's structures (with rVV10 in a layered host), with no spin–orbit coupling. Our own script unfolds their bands onto the host's."], "members": [{"member": "1.56% of the In sites (2.8×10²⁰ cm⁻³)", "r²SCAN": 0.0, "TASK": 0.0, "LAK": 0.0}, {"member": "3.12% of the In sites (5.6×10²⁰ cm⁻³)", "HSE06": 0.0, "r²SCAN": 0.0, "TASK": 0.0, "LAK": 0.0}, {"member": "6.25% of the In sites (1.1×10²¹ cm⁻³)", "HSE06": 0.0, "r²SCAN": 0.0, "TASK": 0.0, "LAK": 0.0}], "agreement": {"margin": 0.15, "all methods": {"on_each_member's_sign": {"agree": 0, "disagree": 0, "too_close_to_tell": 3}, "on_each_pair's_order": {"agree": 0, "disagree": 0, "too_close_to_tell": 3}}, "TASK against r²SCAN": {"on_each_member's_sign": {"agree": 0, "disagree": 0, "too_close_to_tell": 3}, "on_each_pair's_order": {"agree": 0, "disagree": 0, "too_close_to_tell": 3}, "mean_difference": 0.0, "mean_absolute_difference_as_percent_of_the_mean_size": null, "mean_absolute_difference_in_changes_between_members_as_percent_of_their_mean_size": null}, "LAK against r²SCAN": {"on_each_member's_sign": {"agree": 0, "disagree": 0, "too_close_to_tell": 3}, "on_each_pair's_order": {"agree": 0, "disagree": 0, "too_close_to_tell": 3}, "mean_difference": 0.0, "mean_absolute_difference_as_percent_of_the_mean_size": null, "mean_absolute_difference_in_changes_between_members_as_percent_of_their_mean_size": null}, "HSE06 against r²SCAN": {"on_each_member's_sign": {"agree": 0, "disagree": 0, "too_close_to_tell": 2}, "on_each_pair's_order": {"agree": 0, "disagree": 0, "too_close_to_tell": 1}, "mean_difference": 0.0, "mean_absolute_difference_as_percent_of_the_mean_size": null, "mean_absolute_difference_in_changes_between_members_as_percent_of_their_mean_size": null}}}, {"quantity": "the gap between the cell's own filled and empty bands, at the undoped lattice, in eV", "methods_and_checks": ["Plane-wave PAW calculations in VASP 6.6.1 (our patched build) of ordered supercells with the undoped lattice, on r²SCAN's structures (with rVV10 in a layered host), with no spin–orbit coupling. Our own script unfolds their bands onto the host's. It's over the k-points that were run, and counts the dopant's own bands. It's negative where they overlap, and isn't given where the carriers are clearly free or a band is partly filled. "], "members": [{"member": "1.56% of the In sites (2.8×10²⁰ cm⁻³)", "r²SCAN": 0.203, "TASK": 0.732, "LAK": 0.657}, {"member": "3.12% of the In sites (5.6×10²⁰ cm⁻³)", "HSE06": 0.534, "r²SCAN": 0.282, "TASK": 0.812, "LAK": 0.729}, {"member": "6.25% of the In sites (1.1×10²¹ cm⁻³)", "HSE06": 0.715, "r²SCAN": 0.467, "TASK": 1.009, "LAK": 0.901}], "agreement": {"margin": 0.01, "all methods": {"on_each_member's_sign": {"agree": 3, "disagree": 0}, "on_each_pair's_order": {"agree": 3, "disagree": 0}}, "TASK against r²SCAN": {"on_each_member's_sign": {"agree": 3, "disagree": 0}, "on_each_pair's_order": {"agree": 3, "disagree": 0}, "mean_difference": 0.534, "mean_absolute_difference_as_percent_of_the_mean_size": 168.2, "mean_absolute_difference_in_changes_between_members_as_percent_of_their_mean_size": 4.9}, "LAK against r²SCAN": {"on_each_member's_sign": {"agree": 3, "disagree": 0}, "on_each_pair's_order": {"agree": 3, "disagree": 0}, "mean_difference": 0.445, "mean_absolute_difference_as_percent_of_the_mean_size": 140.2, "mean_absolute_difference_in_changes_between_members_as_percent_of_their_mean_size": 7.6}, "HSE06 against r²SCAN": {"on_each_member's_sign": {"agree": 2, "disagree": 0}, "on_each_pair's_order": {"agree": 1, "disagree": 0}, "mean_difference": 0.25, "mean_absolute_difference_as_percent_of_the_mean_size": 66.8, "mean_absolute_difference_in_changes_between_members_as_percent_of_their_mean_size": 2.2}}}, {"quantity": "the change in the gap between the host's band edges, at the undoped lattice, in eV", "methods_and_checks": ["Plane-wave PAW calculations in VASP 6.6.1 (our patched build) of ordered supercells with the undoped lattice, on r²SCAN's structures (with rVV10 in a layered host), with no spin–orbit coupling. Our own script unfolds their bands onto the host's. None of these functionals has the carriers' dynamical screening, which narrows a real doped crystal's gap, and only the hybrid has part of their exchange. The gap's narrowing by carriers missed our check: for Si in β-Ga₂O₃ and Zn in GaAs, HSE06 gave only about 12% of that inferred from measurements, and the meta-GGAs about 5%. For 11 isovalent dopants in tetrahedral hosts and In₂O₃, HSE06's change of gap, with the lattice free, always had the measured sign, and a median error of 0.02 eV, or 18% (15 to 34% in the meta-GGAs). It missed our check on the differences between one host's dopants. The array's shape matters. For 147 dopants in two shapes of cell, scaled to one concentration, r²SCAN's change of gap differed by a median of 0.012 eV (28% of it), and for one in ten by over 0.04 eV, or more than its own size. The edges are the host's own, at Γ and at Γ, and each is the mean of any states that the dopant splits, at one k-point of the cell. Its own states, a split-off one or another valley may lie further into the gap."], "members": [{"member": "1.56% of the In sites (2.8×10²⁰ cm⁻³)", "r²SCAN": 0.075, "TASK": 0.077, "LAK": 0.068}, {"member": "3.12% of the In sites (5.6×10²⁰ cm⁻³)", "HSE06": 0.153, "r²SCAN": 0.153, "TASK": 0.158, "LAK": 0.141}, {"member": "6.25% of the In sites (1.1×10²¹ cm⁻³)", "HSE06": 0.338, "r²SCAN": 0.339, "TASK": 0.355, "LAK": 0.312}], "agreement": {"margin": 0.01, "all methods": {"on_each_member's_sign": {"agree": 3, "disagree": 0}, "on_each_pair's_order": {"agree": 3, "disagree": 0}}, "TASK against r²SCAN": {"on_each_member's_sign": {"agree": 3, "disagree": 0}, "on_each_pair's_order": {"agree": 3, "disagree": 0}, "mean_difference": 0.00767, "mean_absolute_difference_as_percent_of_the_mean_size": 4.1, "mean_absolute_difference_in_changes_between_members_as_percent_of_their_mean_size": 5.3}, "LAK against r²SCAN": {"on_each_member's_sign": {"agree": 3, "disagree": 0}, "on_each_pair's_order": {"agree": 3, "disagree": 0}, "mean_difference": -0.0153, "mean_absolute_difference_as_percent_of_the_mean_size": 8.1, "mean_absolute_difference_in_changes_between_members_as_percent_of_their_mean_size": 7.6}, "HSE06 against r²SCAN": {"on_each_member's_sign": {"agree": 2, "disagree": 0}, "on_each_pair's_order": {"agree": 1, "disagree": 0}, "mean_difference": -0.0005, "mean_absolute_difference_as_percent_of_the_mean_size": 0.2, "mean_absolute_difference_in_changes_between_members_as_percent_of_their_mean_size": 0.5}}}, {"quantity": "the change in the gap once the lattice is free, in eV", "methods_and_checks": ["Plane-wave PAW calculations in VASP 6.6.1 (our patched build) of ordered supercells with the undoped lattice, on r²SCAN's structures (with rVV10 in a layered host), with no spin–orbit coupling. Our own script unfolds their bands onto the host's. None of these functionals has the carriers' dynamical screening, which narrows a real doped crystal's gap, and only the hybrid has part of their exchange. The gap's narrowing by carriers missed our check: for Si in β-Ga₂O₃ and Zn in GaAs, HSE06 gave only about 12% of that inferred from measurements, and the meta-GGAs about 5%. For 11 isovalent dopants in tetrahedral hosts and In₂O₃, HSE06's change of gap, with the lattice free, always had the measured sign, and a median error of 0.02 eV, or 18% (15 to 34% in the meta-GGAs). It missed our check on the differences between one host's dopants. The array's shape matters. For 147 dopants in two shapes of cell, scaled to one concentration, r²SCAN's change of gap differed by a median of 0.012 eV (28% of it), and for one in ten by over 0.04 eV, or more than its own size. The edges are the host's own, at Γ and at Γ, and each is the mean of any states that the dopant splits, at one k-point of the cell. Its own states, a split-off one or another valley may lie further into the gap. To that is added the undoped host's change of gap, in r²SCAN, under the strain that would free the doped cell."], "members": [{"member": "1.56% of the In sites (2.8×10²⁰ cm⁻³)", "r²SCAN": 0.058, "TASK": 0.061, "LAK": 0.052}, {"member": "3.12% of the In sites (5.6×10²⁰ cm⁻³)", "HSE06": 0.12, "r²SCAN": 0.12, "TASK": 0.125, "LAK": 0.108}, {"member": "6.25% of the In sites (1.1×10²¹ cm⁻³)", "HSE06": 0.271, "r²SCAN": 0.272, "TASK": 0.288, "LAK": 0.245}], "agreement": {"margin": 0.01, "all methods": {"on_each_member's_sign": {"agree": 3, "disagree": 0}, "on_each_pair's_order": {"agree": 3, "disagree": 0}}, "TASK against r²SCAN": {"on_each_member's_sign": {"agree": 3, "disagree": 0}, "on_each_pair's_order": {"agree": 3, "disagree": 0}, "mean_difference": 0.008, "mean_absolute_difference_as_percent_of_the_mean_size": 5.3, "mean_absolute_difference_in_changes_between_members_as_percent_of_their_mean_size": 6.1}, "LAK against r²SCAN": {"on_each_member's_sign": {"agree": 3, "disagree": 0}, "on_each_pair's_order": {"agree": 3, "disagree": 0}, "mean_difference": -0.015, "mean_absolute_difference_as_percent_of_the_mean_size": 10.0, "mean_absolute_difference_in_changes_between_members_as_percent_of_their_mean_size": 9.8}, "HSE06 against r²SCAN": {"on_each_member's_sign": {"agree": 2, "disagree": 0}, "on_each_pair's_order": {"agree": 1, "disagree": 0}, "mean_difference": -0.0005, "mean_absolute_difference_as_percent_of_the_mean_size": 0.3, "mean_absolute_difference_in_changes_between_members_as_percent_of_their_mean_size": 0.7}}}, {"quantity": "the lattice's mean linear strain over the dopants' density, in Å³", "methods_and_checks": ["r²SCAN in VASP 6.6.1 (our patched build): the stress of an ordered supercell, relaxed at the undoped lattice, over the host's stiffness. Against measured lattices, for 17 dopants in Si, Ge, diamond, GaAs, GaSb and two oxides, the median error in the strain over the dopants' density was 0.25 Å³, or 9%, with every sign right, which passed our check. In those oxides, Nb's in SrTiO₃ was 1% too large, and Sn's in In₂O₃ 37% too small. It has no layered host."], "members": [{"member": "1.56% of the In sites (2.8×10²⁰ cm⁻³)", "r²SCAN": 3.61}, {"member": "3.12% of the In sites (5.6×10²⁰ cm⁻³)", "r²SCAN": 3.63}, {"member": "6.25% of the In sites (1.1×10²¹ cm⁻³)", "r²SCAN": 3.66}]}]}